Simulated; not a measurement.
{"material": "Tm on CdS(0001)", "family": "semiconductors under one contact", "design": {"semiconductor": "CdS", "face": "(0001)", "contact": "Tm"}, "name": "Tm on CdS(0001)", "semiconductor": "CdS", "semiconductor_face": "(0001)", "contact": "Tm", "contact_structure": "hcp", "contact_space_group": "P6_3/mmc", "spin": "none, so any magnetic order is left out", "terminating_element": null, "segregated_element": null, "method": "Periodic cells of alternating semiconductor and contact, each with two interfaces and its own orientation of the contact, which takes the strain. The learned potential PET-MAD chose each cell's endings and arrangement. Our DFT code then relaxed all but the semiconductor's middle in r²SCAN (PAW, 480 eV). That build's own runs of the bulk crystals set its energies and levels against tables of the crystals' lattices, energies of formation and HSE06 band edges. Those tables and the comparison with measurements were made beforehand, with older builds of our DFT code. A barrier joins r²SCAN's Fermi level to the bulk's HSE06 band edges through the electrostatic potential in that middle, with spin–orbit coupling in the valence edge. It is the named face's, and the interface energy is the mean of that face's and the opposite one's. The interface energy is against the bulk semiconductor and the strained contact, whose strain energy is r²SCAN's, at the chemical potentials given, which are in the middle of any range that is left free, and against the pure element for any added atoms. What any stress in that crystal adds to their difference is taken out. The comparison with measurements doesn't test that strain energy. The interface energy with no reservoir has each cell at the potentials that favour it least, of those that the two crystals allow. A relaxation has settled once its forces are under 0.12 eV/Å and the next step promises under 0.03 eV, or once they are under 0.35 eV/Å and two steps have gained under 0.03 eV.", "check_against_measurements": {"summary": "The calculated electron barriers were compared with 84 published values, for cleanly laid metals and a few silicides on 16 semiconductors, and their difference between two semiconductors under one contact was 0.42 eV off (root mean square), or 0.38 eV without two partly finished cases. Diamond, SiC, GaN and ZnO were then set aside, as their barriers had been 0.6 to 1.2 eV off in separate checks of changing the contact, and on the other eleven it was 0.30 eV off, against 0.58 eV for predicting none, with barriers that were 0.16 eV too low on average, and nearly 0.4 eV on ZnS, ZnTe and CdTe. The difference between two contacts on one III–V crystal was worse than predicting none, and so was that between two nitrides or other such compounds on Si or Ge. On Ge, counting a later comparison, six of the seven contacts that were calculated under 0.35 eV measure 0.49 to 0.60. The ordered alloys, InAs, GaSb, AlSb, AlP, BP, BAs, BeTe, CdSe, the polar faces of CdS, compound contacts on any of these but Si and Ge, hole barriers, interface energies and the effect of changing the face are unchecked.", "properties": {"electron barrier": {"bar": "missed, with an error in a change of 0.42 eV, against a bar of 0.40 and 1.50 for predicting no change, once two partly finished cases are counted", "least_change_taken_as_resolved": "0.45 eV"}}, "failed": {"a barrier's change between two contacts on one III–V crystal": "an error in a change of 0.22 eV, against a bar of 0.40 and 0.17 for predicting no change", "a barrier's change between two nitrides or other such compounds on Si or Ge": "an error in a change of 0.36 eV, against a bar of 0.40 and 0.26 for predicting no change"}}, "notes": ["on this polar face the barrier is rough, as the potential's slope in the semiconductor's middle is followed in a straight line to the face", "the 4f electrons of Tm are held in the core, as for a trivalent atom", "every interface is clean and at 0 K; the search lets the outer 3 to 4 Å of each crystal mix, which for a reactive metal can take up most or all of the contact, as that may be only 11 Å thick", "the search is short and can miss the lowest arrangement, and the barriers have no image lowering or band bending", "the k-mesh is shifted to leave out the zone's centre, so states at a band's very edge aren't sampled; a negative barrier means that the Fermi level lies in the band, and its size is rough", "VASP supplied the band edges' small steps from the k-mesh to the true extrema, and the spin–orbit shift", "the learned potential was given Y in place of Tm", "the search could add or remove outer atoms, so the element that meets the contact needn't be the one that usually ends this face"], "caution": "Some of these results are doubtful; see the notes after them.", "electron_barrier_eV": 0.13, "hole_barrier_eV": 2.03, "hse06_band_gap_eV": 2.16, "interface_energy_J_per_m2": -4.65, "interface_energy_with_no_reservoir_J_per_m2": -3.79, "values_are": "means over the cells", "cells_without_a_result": 0, "barrier_standard_error_eV": 0.14, "barrier_standard_error_is": "from the 0.14 eV by which such a contact's cells usually scatter", "chemical_potentials_against_the_elements_eV": {"Cd": -0.81, "S": -0.81, "Tm": 0.0}, "cells": [{"contact_face": "(0001)", "contact_strains_percent": [1.5, 1.5], "area_angstrom2": 45.2, "formula": "Cd21S27Tm22", "electron_barrier_eV": 0.13, "hole_barrier_eV": 2.03, "interface_energy_J_per_m2": -4.65, "rough_electron_barrier_at_the_opposite_face_eV": 0.3, "depth_of_the_deepest_atom_whose_bonding_differs_from_the_bulks_angstrom": 6.8, "k_mesh": [4, 4, 1], "largest_force_eV_per_angstrom": 0.046, "relaxation_settled": true, "thickest_mixed_layer_angstrom": 1.7, "contact_atoms": 22, "contact_atoms_over_3.6_angstrom_from_the_semiconductors": 8, "structure_from_the_learned_potential": {"lattice_angstrom": [[0.0, 7.223, 0.0], [-6.256, -3.612, 0.0], [1.46, 0.354, 41.218]], "species": ["Tm", "Tm", "Tm", "Tm", "S", "S", "S", "S", "Tm", "Tm", "Tm", "S", "Cd", "Cd", "Cd", "S", "S", "S", "Cd", "Cd", "Cd", "S", "S", "S", "Cd", "Cd", "Cd", "S", "S", "S", "Cd", "Cd", "Cd", "S", "S", "S", "Cd", "Cd", "Cd", "S", "S", "S", "Cd", "Cd", "Cd", "Cd", "Cd", "S", "S", "S", "Cd", "Tm", "Tm", "Tm", "S", "S", "S", "S", "Tm", "Tm", "Tm", "Tm", "Tm", "Tm", "Tm", "Tm", "Tm", "Tm", "Tm", "Tm"], "cartesian_positions_angstrom": [[-5.703, -1.69, -17.177], [-2.595, 3.716, -17.158], [-5.712, 1.895, -17.146], [-2.603, 0.122, -17.131], [-0.476, 3.677, -15.397], [-0.475, 0.122, -15.392], [-3.654, -1.665, -15.383], [-3.668, 1.906, -15.357], [-1.537, 5.464, -13.814], [-1.566, 1.881, -13.64], [-4.641, 3.79, -13.618], [-5.697, -1.495, -12.104], [-3.615, 0.225, -11.668], [-2.363, 3.819, -11.256], [-0.402, 6.756, -11.236], [-4.156, 0.02, -9.041], [-2.097, 3.62, -8.791], [-0.018, 7.202, -8.79], [-6.189, -1.181, -8.09], [-4.184, 2.337, -8.035], [-2.168, -1.157, -8.015], [-6.256, -1.204, -5.5], [-2.085, 6.019, -5.5], [-4.17, 2.408, -5.5], [-4.17, 0.0, -4.666], [0.0, 0.0, -4.666], [-2.085, 3.612, -4.666], [-4.17, 0.0, -2.112], [0.0, 0.0, -2.112], [-2.085, 3.612, -2.112], [-6.256, -1.204, -1.277], [-2.085, 6.019, -1.277], [-4.17, 2.408, -1.277], [-6.256, -1.204, 1.277], [-2.085, 6.019, 1.277], [-4.17, 2.408, 1.277], [-4.17, 0.0, 2.112], [0.0, 0.0, 2.112], [-2.085, 3.612, 2.112], [-4.17, 0.0, 4.666], [0.0, 0.0, 4.666], [-2.085, 3.612, 4.666], [-6.256, -1.204, 5.5], [-2.085, 6.019, 5.5], [-4.17, 2.408, 5.5], [-1.924, -0.934, 8.165], [-4.205, 2.352, 8.219], [-3.222, 0.462, 10.115], [-0.08, 5.874, 10.116], [-3.219, 4.066, 10.157], [-5.773, -0.369, 10.462], [-2.174, 5.872, 11.774], [-2.196, 2.252, 11.777], [-5.298, 4.039, 11.786], [-4.273, 2.232, 13.505], [-1.132, 0.457, 13.517], [-4.27, -1.338, 13.518], [-1.116, 4.063, 13.518], [-3.219, 4.06, 15.288], [-0.082, 2.27, 15.301], [-0.084, 5.858, 15.291], [-3.23, 0.45, 15.295], [-4.254, -1.341, 18.253], [-1.126, 0.463, 18.223], [-4.257, 2.268, 18.249], [-1.126, 4.077, 18.255], [-3.214, 4.074, 21.153], [-0.087, 5.887, 21.16], [-3.21, 0.466, 21.157], [-0.085, 2.27, 21.152]]}, "structure_relaxed_in_r2scan": {"lattice_angstrom": [[0.0, 7.223, 0.0], [-6.256, -3.612, 0.0], [1.515, 0.387, 40.643]], "species": ["Tm", "Tm", "Tm", "Tm", "S", "S", "S", "S", "Tm", "Tm", "Tm", "S", "Cd", "Cd", "Cd", "S", "S", "S", "Cd", "Cd", "Cd", "S", "S", "S", "Cd", "Cd", "Cd", "S", "S", "S", "Cd", "Cd", "Cd", "S", "S", "S", "Cd", "Cd", "Cd", "S", "S", "S", "Cd", "Cd", "Cd", "Cd", "Cd", "S", "S", "S", "Cd", "Tm", "Tm", "Tm", "S", "S", "S", "S", "Tm", "Tm", "Tm", "Tm", "Tm", "Tm", "Tm", "Tm", "Tm", "Tm", "Tm", "Tm"], "cartesian_positions_angstrom": [[-5.724, -1.63, -17.036], [-2.61, 3.766, -17.014], [-5.729, 1.959, -17.022], [-2.61, 0.178, -17.015], [-0.472, 3.763, -15.312], [-0.486, 0.188, -15.324], [-3.667, -1.593, -15.321], [-3.686, 1.952, -15.246], [-1.555, 5.567, -13.847], [-1.541, 1.973, -13.724], [-4.656, 3.876, -13.686], [-5.791, -1.611, -12.042], [-3.513, 0.029, -11.694], [-2.202, 3.866, -11.304], [-0.256, 6.6, -11.261], [-4.15, -0.003, -9.05], [-2.094, 3.603, -8.821], [-0.017, 7.175, -8.796], [-6.19, -1.203, -8.105], [-4.18, 2.321, -8.044], [-2.156, -1.179, -8.017], [-6.256, -1.204, -5.5], [-2.085, 6.019, -5.5], [-4.17, 2.408, -5.5], [-4.17, 0.0, -4.666], [0.0, 0.0, -4.666], [-2.085, 3.612, -4.666], [-4.17, 0.0, -2.112], [0.0, 0.0, -2.112], [-2.085, 3.612, -2.112], [-6.256, -1.204, -1.277], [-2.085, 6.019, -1.277], [-4.17, 2.408, -1.277], [-6.256, -1.204, 1.277], [-2.085, 6.019, 1.277], [-4.17, 2.408, 1.277], [-4.17, 0.0, 2.112], [0.0, 0.0, 2.112], [-2.085, 3.612, 2.112], [-4.17, 0.0, 4.666], [0.0, 0.0, 4.666], [-2.085, 3.612, 4.666], [-6.256, -1.204, 5.5], [-2.085, 6.019, 5.5], [-4.17, 2.408, 5.5], [-2.0, -1.055, 8.225], [-4.212, 2.338, 8.25], [-3.208, 0.471, 10.151], [-0.078, 5.888, 10.151], [-3.208, 4.079, 10.187], [-5.764, -0.345, 10.518], [-2.171, 5.877, 11.767], [-2.209, 2.257, 11.792], [-5.286, 4.035, 11.793], [-4.27, 2.241, 13.44], [-1.129, 0.457, 13.443], [-4.262, -1.344, 13.451], [-1.124, 4.067, 13.452], [-3.222, 4.057, 15.194], [-0.079, 2.274, 15.192], [-0.085, 5.854, 15.178], [-3.232, 0.448, 15.178], [-4.222, -1.286, 18.026], [-1.099, 0.518, 17.993], [-4.224, 2.316, 18.031], [-1.096, 4.128, 18.033], [-3.22, 4.075, 20.781], [-0.103, 5.88, 20.786], [-3.219, 0.47, 20.792], [-0.098, 2.279, 20.781]]}}], "notes_on_the_results": {"notes": ["in cell 1 the two interfaces together are rich in the semiconductor's anions, as the search could choose among a face's endings and add atoms; a real contact with fewer to draw on could have another barrier", "a thin film of so reactive a metal may not keep the strain whose energy is taken out of the interface energy, and that strain energy is worth about 0.02 J/m², or under 1% of the interface energy", "at electron barriers under 0.18 eV the Fermi level is inside r²SCAN's own conduction band, whose electrons may hold the barrier up", "in its cell the two crystals have mixed, so the interface isn't abrupt: the barrier there is that of the mixed layer found, and not of the contact's own crystal and face, and the interface energy includes the heat of that reaction, as far as this thin cell and short search let it go", "the search could add or remove atoms at the chemical potentials given, as if from a reservoir, and the interface energy includes what that gained; had the two crystals been their only source, with pure elements left over, the same cells would give −3.79 J/m², or less if those elements reacted in turn", "the learned potential has this contact's own cell up to 4% from r²SCAN's, so its choice of cells is less sure", "the calculated gap is 0.2 to 0.4 eV narrower than the measured one", "the bulk lattices, and any relaxation that isn't's, with its printed forces, are from older builds, which hold a lanthanide's 4f shell in the core by other PAW files: pslibrary's, with an added f projector"]}, "run_times": ["structure search with the learned potential PET-MAD (70 atoms): 497 s on 16 vCPUs (AMD EPYC).", "r²SCAN relaxation in our DFT code (70 atoms): 119 s on 16 vCPUs (AMD EPYC).", "r²SCAN single point of a contact's cell in our DFT code (70 atoms): 93 s on 16 vCPUs (Intel Xeon).", "r²SCAN single point of the bulk semiconductor in our DFT code (4 atoms): 3 s on 16 vCPUs (Intel Xeon).", "r²SCAN single points of the bulk references in our DFT code, 2 runs (4 to 32 atoms): 3 to 17 s each on 8 vCPUs (AMD EPYC).", "r²SCAN single points of the bulk references in our DFT code, 2 runs (2 atoms): 5 to 6 s each on 16 vCPUs (AMD EPYC).", "r²SCAN relaxation of the bulk contact, strained and unstrained, in our DFT code (2 atoms): 11 s on 4 vCPUs (AMD EPYC)."]}